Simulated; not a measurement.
{"formula": "Ca2PtSb2", "space_group": "C2/m", "property": "band gap", "method": {"name": "HSE06, without phonons or spin–orbit coupling", "program": "dft", "known_error": "In our tests HSE06 closed several narrow gaps, of up to 0.3 eV, and an optical one of 0.75 eV. A zero can also be false where the real crystal has a lower symmetry."}, "caution": "The crystal's structure or ground state is in some doubt; see the notes after the results.", "structure": {"cell": {"a": 11.017, "b": 4.574, "c": 11.401, "beta": 118.4}, "sites": [["Ca", "4i", -0.0025, 0, 0.1677], ["Ca", "4i", 0.1807, 0, 0.6211], ["Pt", "4i", 0.2778, 0, 0.1595], ["Sb", "4i", 0.3462, 0, 0.9486], ["Sb", "4i", 0.4711, 0, 0.6238]], "relaxed_in": "r²SCAN+rVV10", "starting_structure": "a calculated one from the Alexandria database"}, "values": {"band_gap_eV": 0.0}, "ground_state": {"method": "r²SCAN+rVV10", "program": "dft", "energy_above_hull_meV_per_atom": 70, "band_gap_eV": 0.0, "band_gap_with_spin_orbit_eV": 0.0, "magnetic_order": "ferromagnetic", "kind_of_order_is_decided_in_this_method": false}, "notes_on_the_results": {"notes": ["Neither spin has a gap at the Fermi level in HSE06.", "The remaining notes are on the crystal's structure and ground state.", "The magnetic order is undecided, since a rougher run with opposed spins, which are slight within the atomic spheres, ended near or below parallel spins and wasn't followed up. DFT often gives a metal weak moments that the real one lacks, so this one's may not be real."]}, "run_times": {"this_property": ["HSE06 single point with band energies (10 atoms, 64 k-points, bands at 10 k-points, spin-polarised): 79 s on 16 vCPUs (AMD EPYC)."]}}